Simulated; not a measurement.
{"formula": "Sr4GaON3", "space_group": "Pbca", "property": "spin–orbit splittings at the band edges", "method": {"name": "r²SCAN with spin–orbit coupling", "program": "dft", "known_error": "In our tests on 11 semiconductors with no atom heavier than tellurium, r²SCAN's split-off energies were typically 5% under the measured ones (in Carrier and Wei, arXiv:cond-mat/0403409), while its gaps are usually too narrow, and its spin splittings have had only one test against measurement (Sakano et al., arXiv:1205.3005)."}, "notes": ["The bands, and so the gap, were made self-consistent with spin–orbit coupling, with no atom moved.", "The crystal has an inversion, which with time reversal keeps every level twofold, so no band's spins are split.", "The remaining notes are on the crystal's structure and ground state.", "The gap in r²SCAN is typically 20 to 30% too narrow, by our tests."], "structure": {"cell": {"a": 7.317, "b": 23.614, "c": 7.379}, "sites": [["Sr", "8c", 0.0439, 0.063, 0.1424], ["Sr", "8c", 0.0302, 0.7563, 0.7407], ["Sr", "8c", 0.1161, 0.5579, 0.8496], ["Sr", "8c", 0.2171, 0.1444, 0.5147], ["Ga", "8c", 0.2243, 0.1709, -0.0076], ["O", "8c", 0.254, 0.0259, 0.5263], ["N", "8c", 0.0702, 0.1253, 0.8468], ["N", "8c", 0.1225, 0.6277, 0.1491], ["N", "8c", 0.2217, 0.2497, 0.4987]], "relaxed_in": "r²SCAN", "starting_structure": "a measured one from the Crystallography Open Database"}, "values": {"r²SCAN_gap_without_the_coupling_eV": 1.7, "r²SCAN_gap_with_the_coupling_eV": 1.68, "valence_top_at": "Γ", "conduction_bottom_at": "Γ", "valence_spin_splitting_meV": 0, "valence_spin_splitting_coefficient_α_eV_Å": 0, "conduction_spin_splitting_meV": 0, "conduction_spin_splitting_coefficient_α_eV_Å": 0}, "ground_state": {"method": "r²SCAN", "program": "dft", "energy_above_hull_meV_per_atom": 65, "magnetic_order": "none"}, "notes_on_the_results": {"notes": ["Without the coupling, the valence edge at Γ has three levels within 6.2 meV. With it, the second pair of levels there lies under 1 meV lower than the first, and the third 56 meV lower. The closest fit to one threefold level has a split-off energy of 56 meV. That doesn't count as a value, since without the coupling another level lies only 7.2 meV beyond them, and may be among those pairs.", "Without the coupling, the conduction edge isn't a threefold level that lies clear of the other bands, so it gets no split-off energy."]}, "run_times": {"this_property": ["r²SCAN+SOC single point with band energies (72 atoms, 12 k-points, with a search for the band edges over many further k-points): 2.0 min on 16 vCPUs (AMD EPYC)."]}}